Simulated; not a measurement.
{"formula": "Ta2O5", "space_group": "Pbam", "property": "spin–orbit splittings at the band edges", "method": {"name": "r²SCAN with spin–orbit coupling", "program": "dft", "known_error": "In our tests on 11 semiconductors with no atom heavier than tellurium, r²SCAN's split-off energies were typically 5% under the measured ones (in Carrier and Wei, arXiv:cond-mat/0403409), while its gaps are usually too narrow, and its spin splittings have had only one test against measurement (Sakano et al., arXiv:1205.3005)."}, "notes": ["The bands, and so the gap, were made self-consistent with spin–orbit coupling, with no atom moved.", "The crystal has an inversion, which with time reversal keeps every level twofold, so no band's spins are split.", "Coordinates of k are in the reciprocal axes of the conventional cell.", "The remaining notes are on the crystal's structure and ground state.", "In a wide-gap oxide of Ti, V, Nb, Ta, Mo or W, the gap in r²SCAN is typically 0 to 15% below the measured edge of absorption, by our tests."], "caution": "The crystal's structure or ground state is in some doubt; see the notes after the results.", "values": {"r²SCAN_gap_without_the_coupling_eV": 3.56, "r²SCAN_gap_with_the_coupling_eV": 3.52, "valence_top_at": "zone-boundary point k = (0, 0, 0.5)", "conduction_bottom_at": "zone-boundary point k = (0, 0, 0.5)", "valence_spin_splitting_meV": 0, "valence_spin_splitting_coefficient_α_eV_Å": 0, "conduction_spin_splitting_meV": 0, "conduction_spin_splitting_coefficient_α_eV_Å": 0}, "measured": ["Measured on Ta2O5 (Amm2): band gap 4.0 eV (powder, diffuse reflectance).", "Measured on Ta2O5 (phase not stated): band gap 4.0 eV (approximate)."], "structure": {"cell": {"a": 5.603, "b": 12.125, "c": 3.563}, "sites": [["Ta", "4g", 0.1471, 0.1424, 0], ["O", "2a", 0, 0, 0], ["O", "4g", -0.1177, 0.2281, 0], ["O", "4h", 0.2364, 0.618, 0.5]], "relaxed_in": "r²SCAN", "starting_structure": "a calculated one from the Materials Project"}, "ground_state": {"method": "r²SCAN", "program": "dft", "energy_above_hull_meV_per_atom": 114, "magnetic_order": "none"}, "notes_on_the_results": {"notes": ["Without the coupling, neither edge is a threefold level that lies clear of the other bands, so no split-off energy is given.", "The remaining notes are on the crystal's structure and ground state.", "The crystal's relaxation moved far from the starting structure.", "The crystal lies 114 meV per atom above another structure of this formula, one built by analogy with a form of Nb₂O₅, in space group C2/c.", "Another structure of this formula, one from the Materials Project in space group C2/m, lies 101 meV per atom below the crystal."]}, "run_times": {"this_property": ["r²SCAN+SOC single point with band energies (14 atoms, 48 k-points, with a search for the band edges over many further k-points): 12 s on 16 vCPUs (AMD EPYC)."]}}